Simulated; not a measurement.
{"formula": "TaMnRhGa", "space_group": "F-43m", "property": "band gap under pressure", "method": {"name": "r²SCAN, from cells of slightly less and more volume with the shape and atoms relaxed, at 0 K", "program": "dft", "known_error": "In our tests of r²SCAN on nine mostly stiff crystals without moments, the gap's dE/d ln V was on average 1.0 eV from the measured one and its dE/dP 7 meV per GPa, though a soft crystal's error per GPa can be many times that."}, "notes": ["The slopes leave out spin–orbit coupling, which can change them.", "The remaining notes are on the crystal's structure and ground state.", "In an intermetallic compound, boride, carbide or silicide of a transition metal, the gap in r²SCAN can be too wide as well as too narrow."], "caution": "Some of these results are doubtful; see the notes after them.", "structure": {"cell": {"a": 6.056}, "sites": [["Ta", "4a", 0, 0, 0], ["Mn", "4c", 0.25, 0.25, 0.25], ["Rh", "4d", 0.75, 0.75, 0.75], ["Ga", "4b", 0.5, 0.5, 0.5]], "relaxed_in": "r²SCAN", "starting_structure": "a calculated one from the Open Quantum Materials Database"}, "values": {"gap_slope_with_pressure_meV_per_GPa": 5.0, "gap_slope_with_log_volume_eV": -1.19, "least_direct_gap_slope_with_log_volume_eV": -0.3, "hydrostatic_bulk_modulus_GPa": 237}, "ground_state": {"method": "r²SCAN", "program": "dft", "energy_above_hull_meV_per_atom": 89, "band_gap_eV": 0.23, "band_gap_with_spin_orbit_eV": 0.15, "magnetic_order": "none"}, "notes_on_the_results": {"notes": ["With 1% less and more volume (steps of 0.01 in ln V), and the shape and atoms relaxed, the pressure changes by +2.43 and −2.32 GPa, which is a bulk modulus of 237 GPa.", "The r²SCAN gap changes by +12 meV when squeezed and by −12 meV when stretched, so dE/d ln V is −1.19 eV and dE/dP is 5.0 meV per GPa.", "The least direct gap changes by +3 meV when squeezed and by −3 meV when stretched, so its dE/d ln V is −0.30 eV and its dE/dP is 1.3 meV per GPa.", "A slope of under 1 eV in the volume is within the method's error, so even its sign is unsure."]}, "run_times": {"this_property": ["r²SCAN relaxation in a fixed cell, 3 runs (4 atoms, 9×9×9 k-mesh, 1 step): 6 s each on 4 vCPUs (AMD EPYC), summing to 18 s.", "r²SCAN single point with band energies, 2 runs (4 atoms, bands at 84 k-points): 6 s (7×7×7 k-mesh) and 8 s (432 k-points) on 4 vCPUs (AMD EPYC).", "Together these used 2.1 vCPU-minutes."]}}